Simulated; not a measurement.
{"formula": "Ba2Hf7O16", "space_group": "R-3", "property": "vacancy", "of": {"defect": "Ba vacancy", "charge": 0}, "method": {"name": "r²SCAN supercell, relaxed in a fixed cell", "program": "dft", "known_error": "In 25 pure metals the vacancy's energy was 0.3 eV from the measured one on average and up to 1.1 eV off, and five vacancies other than O's in compounds with a gap were 0.2 to 1.1 eV too low; no alloy or metallic compound was checked, and of magnetic compounds only two oxides, whose O vacancies were 0.3 and 0.9 eV too high."}, "notes": ["It is in a supercell of 100 atoms that repeats every 11.7 Å.", "In the compound the chemical potential of Ba is at most its element's, and wherever it is lower, the vacancy costs less by as much.", "Only the neutral defect was calculated, though in a crystal with a gap a charged one may cost less.", "The values leave out spin–orbit coupling.", "The remaining notes are on the crystal's structure and ground state.", "The gap in r²SCAN is typically 20 to 30% too narrow, by our tests."], "caution": "Some of these results are doubtful; see the notes after them.", "structure": {"cell": {"a": 6.437, "c": 27.028}, "sites": [["Ba", "6c", 0, 0, 0.3339], ["Hf", "3a", 0, 0, 0], ["Hf", "18f", 0.0028, 0.3672, 0.8835], ["O", "6c", 0, 0, 0.2337], ["O", "6c", 0, 0, 0.4328], ["O", "18f", 0.0053, 0.2677, 0.9549], ["O", "18f", 0.0126, 0.285, 0.1373]], "relaxed_in": "r²SCAN", "starting_structure": "a calculated one from the Materials Project"}, "values": {"formation_energy_with_its_atom_put_in_its_element_eV": 8.53, "element_as": "bcc Ba (space group Im-3m)", "change_of_net_moment_muB": 0.0}, "ground_state": {"method": "r²SCAN", "program": "dft", "energy_above_hull_meV_per_atom": 46, "magnetic_order": "none"}, "notes_on_the_results": {"notes": ["With no atom moved, it would take 10.29 eV in a run without spin, and perhaps far less with spin.", "Relaxing moves the nearest atoms: 8 O by between 0.79 Å inwards and 0.29 Å outwards. That counts only the distance from the site, and the whole move is up to 1.85 Å. The distances that shorten by 0.4 Å or more, to under 3.6 Å, are 1 Ba–O from 4.59 to 2.71 Å, 1 O–O from 2.83 to 1.49 Å, 1 Hf–O from 4.59 to 3.26 Å, 1 O–O from 3.72 to 2.93 Å, 2 O–O from 3.96 to 3.12 Å, 1 O–O from 3.96 to 3.28 Å and 3 more, which may include new bonds.", "The crystal's gap in r²SCAN is 4.62 eV, and the vacancy leaves 2.0 electrons in it, about 0.5 eV above the valence band.", "A learned potential (PET-OMat) gave DFT its first guess, and found no other low minimum by pushing the atoms around this vacancy. Four further starting structures for DFT had a new bond between two of the vacancy's anions. One of those gave the lowest form. Also relaxed: the same site from its first guess, 1.17 eV higher (its largest move is Ba's 0.15 Å); the same site from a starting structure with bonded anions, 1.22 eV higher (its largest move is O's 1.67 Å, its shortest new contact is O–O at 1.49 Å and its highest filled level lies about 0.4 eV above the valence band); the same site from a starting structure with bonded anions, 1.32 eV higher (its largest move is O's 1.28 Å and its shortest new contact is O–O at 1.48 Å); the same site from a starting structure with bonded anions, 1.91 eV higher."]}, "run_times": {"this_property": ["The learned potential PET-OMat, relaxations of a supercell with a vacancy (99 atoms, 1 defect position): 81 s on 16 vCPUs (AMD EPYC).", "r²SCAN relaxation in a fixed cell, 7 runs (9 k-points): from 49 s (99 atoms, 5 steps) to 5.3 min (99 atoms, 17 steps) on 16 vCPUs, summing to 17 min.", "r²SCAN single point, 15 runs (99 atoms): from 24 s (9 k-points) to 2.8 min (9 k-points, spin-polarised) on 16 vCPUs, summing to 25 min.", "r²SCAN single point, 2 runs (25 atoms): 13 s (36 k-points) and 20 s (64 k-points) on 4 vCPUs (Intel Xeon 6975P-C).", "Together these used 12 vCPU-hours.", "Its runs, timed or not, include those on the perfect crystal, but not any shared ones behind its element's energy."]}}